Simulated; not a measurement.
{"material": "VPt on F-terminated diamond(001)", "family": "contacts to diamond", "design": {"semiconductor": "diamond", "face": "(001)", "contact": "VPt", "termination": "F"}, "name": "VPt on F-terminated diamond(001)", "semiconductor": "diamond", "semiconductor_face": "(001)", "contact": "VPt", "contact_structure": "relaxed from COD 1538690", "contact_space_group": "P4/mmm", "spin": "none, so any magnetic order is left out", "terminating_element": "F", "segregated_element": null, "method": "Periodic cells of alternating semiconductor and contact, each with two interfaces and its own orientation of the contact, which takes the strain. The learned potential PET-MAD chose each cell's endings and arrangement. Our DFT code then relaxed all but the semiconductor's middle in r²SCAN (PAW, 480 eV). A barrier joins r²SCAN's Fermi level to the bulk's HSE06 band edges through the electrostatic potential in that middle, with spin–orbit coupling in the valence edge. It and the interface energy are means of the cell's two interfaces. The interface energy is against the bulk semiconductor and the strained contact, whose strain energy is the learned potential's, at the chemical potentials given, which are in the middle of any range that is left free, and against the pure element for any added atoms. That with no reservoir has each cell at the potentials that favour it least, of those that the two crystals allow. A relaxation has settled once its forces are under 0.12 eV/Å and the next step promises under 0.03 eV, or once they are under 0.35 eV/Å and two steps have gained under 0.03 eV.", "check_against_measurements": {"summary": "This method failed its comparison with measurements on such contacts. Against published hole barriers of 38 contacts on bare or terminated diamond, it was 0.62 eV off (root mean square), and 0.31 eV too high on average. The difference between two contacts or terminations was 0.66 eV off, which ties with the 0.67 eV of predicting none. Compounds and interface energies are unchecked. That comparison came before terminated faces were made to keep their order, and a rerun of most of those cases was no better. The calculated gap is 5.30 eV, against a measured 5.47 (as quoted by Baumann and Nemanich, Journal of Applied Physics 83, 2072, 1998). So these values are this method's, and aren't known to be a real contact's.", "properties": {}}, "notes": ["with one cell, the barrier is that of the arrangement found, and another search could give a different one", "the interface energy includes the added atoms' binding, against their own gas or crystal, so it can be negative", "every interface is clean and at 0 K; the search lets the outer 3 to 4 Å of each crystal mix, which for a reactive metal can take up most or all of the contact, as that may be only 11 Å thick", "the search is short and can miss the lowest arrangement, and the barriers have no image lowering or band bending", "the k-mesh is shifted to leave out the zone's centre, so states at a band's very edge aren't sampled; a negative barrier means that the Fermi level lies in the band, and its size is rough", "VASP supplied the band edges' small steps from the k-mesh to the true extrema, and the spin–orbit shift", "each face has one terminating atom for each of its outer atoms, and the search favoured arrangements that keep that layer on it under the contact"], "caution": "Some of these results are doubtful; see the notes after them.", "electron_barrier_eV": 1.71, "hole_barrier_eV": 3.59, "hse06_band_gap_eV": 5.3, "interface_energy_J_per_m2": -1.73, "interface_energy_with_no_reservoir_J_per_m2": -1.73, "values_are": "means over the cells", "cells_without_a_result": 0, "barrier_standard_error_eV": 0.23, "barrier_standard_error_is": "from the 0.23 eV by which such a contact's cells usually scatter", "chemical_potentials_against_the_elements_eV": {"C": 0.0, "V": -0.62, "Pt": -0.62}, "cells": [{"contact_face": "(101)", "contact_strains_percent": [6.6, -6.2], "area_angstrom2": 25.4, "formula": "C84F8Pt14V14", "electron_barrier_eV": 1.71, "hole_barrier_eV": 3.59, "interface_energy_J_per_m2": -1.73, "k_mesh": [6, 6, 1], "largest_force_eV_per_angstrom": 0.387, "relaxation_settled": false, "thickest_mixed_layer_angstrom": 0.0, "contact_atoms": 28, "contact_atoms_over_3.6_angstrom_from_the_semiconductors": 28, "structure_from_the_learned_potential": {"lattice_angstrom": [[5.035, 0.0, 0.0], [0.0, 5.035, 0.0], [-0.483, 2.521, 38.902]], "species": ["V", "V", "Pt", "Pt", "Pt", "Pt", "V", "V", "F", "F", "F", "F", "C", "C", "C", "C", "C", "C", "C", "C", "C", "C", "C", "C", "C", "C", "C", "C", "C", "C", "C", "C", "C", "C", "C", "C", "C", "C", "C", "C", "C", "C", "C", "C", "C", "C", "C", "C", "C", "C", "C", "C", "C", "C", "C", "C", "C", "C", "C", "C", "C", "C", "C", "C", "C", "C", "C", "C", "C", "C", "C", "C", "C", "C", "C", "C", "C", "C", "C", "C", "C", "C", "C", "C", "C", "C", "C", "C", "C", "C", "C", "C", "C", "C", "C", "C", "F", "F", "F", "F", "V", "V", "Pt", "Pt", "Pt", "Pt", "V", "V", "Pt", "Pt", "V", "V", "Pt", "Pt", "V", "V", "Pt", "Pt", "V", "V"], "cartesian_positions_angstrom": [[4.565, 3.789, -15.051], [4.565, 1.271, -15.051], [1.973, 2.532, -15.08], [1.953, 0.014, -15.032], [3.75, 2.537, -12.949], [3.852, 0.019, -12.94], [1.147, 3.674, -12.953], [1.148, 1.391, -12.953], [1.249, 3.77, -10.125], [1.231, 1.255, -10.123], [3.713, 3.771, -10.059], [3.711, 1.261, -10.066], [0.797, 3.776, -8.826], [0.79, 1.257, -8.821], [4.214, 3.775, -8.798], [4.208, 1.259, -8.803], [1.175, 2.517, -8.03], [1.181, 5.034, -8.031], [3.854, 0.001, -8.003], [3.85, 2.516, -8.003], [2.514, 0.001, -7.205], [2.51, 2.523, -7.206], [0.005, -0.002, -7.034], [5.035, 2.516, -7.032], [2.514, 1.262, -6.279], [2.515, 3.781, -6.277], [0.001, 1.255, -6.175], [0.003, 3.776, -6.175], [3.764, 3.778, -5.338], [3.762, 1.26, -5.336], [1.272, 1.259, -5.336], [1.272, 3.778, -5.335], [3.766, 5.036, -4.448], [3.764, 2.52, -4.446], [1.271, 0.001, -4.446], [1.271, 2.518, -4.446], [2.518, 2.518, -3.561], [2.518, 0.0, -3.561], [0.0, 2.518, -3.561], [0.0, 0.0, -3.561], [2.518, 3.777, -2.67], [2.518, 1.259, -2.67], [0.0, 3.777, -2.67], [0.0, 1.259, -2.67], [3.777, 1.259, -1.78], [3.777, 3.777, -1.78], [1.259, 1.259, -1.78], [1.259, 3.777, -1.78], [3.777, 2.518, -0.89], [3.777, 5.036, -0.89], [1.259, 2.518, -0.89], [1.259, 5.036, -0.89], [0.0, 0.0, 0.0], [0.0, 2.518, 0.0], [2.518, 0.0, 0.0], [2.518, 2.518, 0.0], [0.0, 1.259, 0.89], [0.0, 3.777, 0.89], [2.518, 1.259, 0.89], [2.518, 3.777, 0.89], [1.259, 3.777, 1.78], [1.259, 1.259, 1.78], [3.777, 3.777, 1.78], [3.777, 1.259, 1.78], [1.259, 0.0, 2.67], [1.259, 2.518, 2.67], [3.777, 0.0, 2.67], [3.777, 2.518, 2.67], [2.518, 2.518, 3.561], [2.518, 0.0, 3.561], [5.036, 2.518, 3.561], [5.036, 0.0, 3.561], [2.521, 3.787, 4.448], [0.003, 3.788, 4.444], [5.038, 1.248, 4.449], [2.523, 1.249, 4.447], [3.783, 3.789, 5.335], [1.259, 3.788, 5.338], [3.78, 1.24, 5.343], [1.263, 1.244, 5.338], [3.776, 2.518, 6.175], [1.258, 2.516, 6.178], [3.779, 5.029, 6.281], [1.262, 5.034, 6.277], [2.52, 2.52, 7.03], [5.032, 2.527, 7.028], [5.038, 0.004, 7.206], [2.522, 5.037, 7.207], [2.514, 1.344, 8.024], [2.518, 3.696, 8.018], [5.032, 1.35, 8.02], [5.029, 3.698, 8.021], [1.255, 1.718, 8.81], [1.257, 3.329, 8.809], [3.774, 3.331, 8.827], [3.774, 1.719, 8.82], [1.248, 1.254, 10.079], [1.26, 3.788, 10.082], [3.763, 3.799, 10.119], [3.775, 1.255, 10.112], [3.784, 1.389, 12.961], [3.784, 3.674, 12.961], [1.079, 0.016, 12.948], [1.189, 2.534, 12.964], [2.976, 0.013, 15.042], [2.963, 2.531, 15.093], [0.363, 3.79, 15.056], [0.363, 1.274, 15.056], [1.269, 0.015, 17.23], [1.262, 2.532, 17.246], [3.735, 1.274, 17.306], [3.735, 3.791, 17.306], [4.746, 0.016, 19.453], [4.728, 2.534, 19.456], [2.216, 1.275, 19.457], [2.216, 3.792, 19.457], [3.179, 0.018, 21.664], [3.174, 2.536, 21.679], [0.697, 1.276, 21.608], [0.697, 3.794, 21.609]]}, "structure_relaxed_in_r2scan": {"lattice_angstrom": [[5.035, 0.0, 0.0], [0.0, 5.035, 0.0], [-0.518, 2.524, 40.4]], "species": ["V", "V", "Pt", "Pt", "Pt", "Pt", "V", "V", "F", "F", "F", "F", "C", "C", "C", "C", "C", "C", "C", "C", "C", "C", "C", "C", "C", "C", "C", "C", "C", "C", "C", "C", "C", "C", "C", "C", "C", "C", "C", "C", "C", "C", "C", "C", "C", "C", "C", "C", "C", "C", "C", "C", "C", "C", "C", "C", "C", "C", "C", "C", "C", "C", "C", "C", "C", "C", "C", "C", "C", "C", "C", "C", "C", "C", "C", "C", "C", "C", "C", "C", "C", "C", "C", "C", "C", "C", "C", "C", "C", "C", "C", "C", "C", "C", "C", "C", "F", "F", "F", "F", "V", "V", "Pt", "Pt", "Pt", "Pt", "V", "V", "Pt", "Pt", "V", "V", "Pt", "Pt", "V", "V", "Pt", "Pt", "V", "V"], "cartesian_positions_angstrom": [[4.554, 3.779, -15.797], [4.554, 1.262, -15.797], [1.952, 2.521, -15.886], [1.982, 0.003, -15.854], [3.691, 2.52, -13.684], [3.827, 0.003, -13.634], [1.129, 3.781, -13.796], [1.129, 1.262, -13.796], [1.266, 3.77, -10.099], [1.274, 1.261, -10.101], [3.776, 3.772, -10.096], [3.771, 1.262, -10.095], [0.813, 3.777, -8.826], [0.813, 1.259, -8.829], [4.225, 3.777, -8.821], [4.226, 1.259, -8.823], [1.178, 2.517, -8.023], [1.179, 5.037, -8.022], [3.852, 0.001, -8.019], [3.854, 2.517, -8.019], [2.516, 0.0, -7.211], [2.516, 2.518, -7.213], [-0.002, -0.0, -7.038], [5.035, 2.517, -7.037], [2.515, 1.26, -6.284], [2.515, 3.776, -6.285], [-0.002, 1.258, -6.181], [-0.001, 3.777, -6.181], [3.761, 3.776, -5.342], [3.761, 1.258, -5.34], [1.27, 1.259, -5.341], [1.271, 3.776, -5.342], [3.764, 5.034, -4.451], [3.764, 2.518, -4.451], [1.271, -0.001, -4.452], [1.271, 2.518, -4.451], [2.518, 2.518, -3.561], [2.518, 0.0, -3.561], [0.0, 2.518, -3.561], [0.0, 0.0, -3.561], [2.518, 3.777, -2.67], [2.518, 1.259, -2.67], [0.0, 3.777, -2.67], [0.0, 1.259, -2.67], [3.777, 1.259, -1.78], [3.777, 3.777, -1.78], [1.259, 1.259, -1.78], [1.259, 3.777, -1.78], [3.777, 2.518, -0.89], [3.777, 5.036, -0.89], [1.259, 2.518, -0.89], [1.259, 5.036, -0.89], [0.0, 0.0, 0.0], [0.0, 2.518, 0.0], [2.518, 0.0, 0.0], [2.518, 2.518, 0.0], [0.0, 1.259, 0.89], [0.0, 3.777, 0.89], [2.518, 1.259, 0.89], [2.518, 3.777, 0.89], [1.259, 3.777, 1.78], [1.259, 1.259, 1.78], [3.777, 3.777, 1.78], [3.777, 1.259, 1.78], [1.259, 0.0, 2.67], [1.259, 2.518, 2.67], [3.777, 0.0, 2.67], [3.777, 2.518, 2.67], [2.518, 2.518, 3.561], [2.518, 0.0, 3.561], [5.036, 2.518, 3.561], [5.036, 0.0, 3.561], [2.52, 3.788, 4.451], [-0.0, 3.788, 4.452], [5.036, 1.247, 4.451], [2.519, 1.248, 4.451], [3.777, 3.79, 5.345], [1.261, 3.788, 5.343], [3.778, 1.245, 5.343], [1.26, 1.245, 5.342], [3.776, 2.517, 6.185], [1.26, 2.516, 6.182], [3.776, 5.036, 6.285], [1.258, 5.036, 6.284], [2.516, 2.521, 7.039], [5.037, 2.519, 7.036], [5.034, 0.001, 7.21], [2.518, 5.037, 7.21], [2.516, 1.339, 8.025], [2.516, 3.702, 8.025], [5.036, 1.339, 8.023], [5.035, 3.699, 8.022], [1.257, 1.705, 8.83], [1.258, 3.324, 8.822], [3.776, 3.326, 8.823], [3.777, 1.705, 8.827], [1.257, 1.244, 10.098], [1.255, 3.781, 10.093], [3.775, 3.774, 10.1], [3.77, 1.254, 10.102], [3.753, 1.266, 13.736], [3.753, 3.788, 13.736], [1.057, 0.009, 13.57], [1.189, 2.527, 13.618], [2.896, 0.01, 15.791], [2.926, 2.527, 15.823], [0.322, 3.786, 15.732], [0.322, 1.269, 15.732], [1.222, 0.01, 17.946], [1.229, 2.527, 17.955], [3.743, 1.264, 18.0], [3.743, 3.79, 18.0], [4.719, 0.009, 20.174], [4.677, 2.527, 20.161], [2.18, 1.268, 20.167], [2.18, 3.786, 20.167], [3.13, 0.009, 22.379], [3.14, 2.527, 22.39], [0.619, 1.272, 22.335], [0.619, 3.782, 22.335]]}}], "notes_on_the_results": {"notes": ["the relaxation of cell 1 stopped before it had settled, so those values aren't a fully relaxed interface's"]}, "run_times": ["structure search with the learned potential PET-MAD, 3 runs (120 to 168 atoms): 885 to 1,933 s each on 16 vCPUs (AMD EPYC).", "r²SCAN relaxation in our DFT code (120 atoms): 660 s on 16 vCPUs (Intel Xeon).", "r²SCAN single point in our DFT code (120 atoms): 319 s on 16 vCPUs (Intel Xeon)."]}